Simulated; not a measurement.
{"formula": "KCaAsO4·8H2O", "space_group": "Amm2", "property": "Bader charges", "method": {"name": "r²SCAN+rVV10, with Bader's analysis of the density", "program": "our DFT code", "known_error": "In our tests on over 100 crystals, our DFT code's and VASP's mean charges of an element differed by 0.01 e in the median, and by about 0.3 e at most, in perchlorates, where our DFT code's match a calculation with all the electrons."}, "notes": ["A Bader charge is not an oxidation state: in a salt it's usually smaller, and in an alloy it also counts how the atoms share the space.", "Our own script averages the atoms' charges, and gives any maximum of the density on a bond between two like atoms of a non-metal or metalloid to those atoms.", "The remaining notes are on the crystal's structure and ground state.", "The gap in r²SCAN+rVV10 is typically 20 to 30% too narrow, by our tests."], "structure": {"cell": {"a": 7.055, "b": 7.052, "c": 11.568}, "sites": [["K", "2a", 0, 0, -0.0012], ["Ca", "2a", 0, 0, 0.3077], ["H", "8f", 0.1111, 0.1477, 0.6587], ["H", "8f", 0.2709, 0.1506, 0.482], ["H", "8f", 0.3243, 0.2456, 0.8653], ["H", "8f", 0.3564, 0.1103, 0.2013], ["As", "2b", 0.5, 0, 0.6837], ["O", "4c", 0.2786, 0, 0.1811], ["O", "4c", 0.3005, 0, 0.6021], ["O", "4d", 0, 0.2225, 0.6812], ["O", "4e", 0.5, 0.2009, 0.7642], ["O", "8f", 0.2169, 0.2131, 0.4136]], "relaxed_in": "r²SCAN+rVV10", "starting_structure": "a calculated one from the Materials Project"}, "values": {"mean_charges_e": {"K": 0.88, "Ca": 1.68, "H": 0.62, "As": 2.8, "O": -1.28}, "mean_basin_volumes_Å3": {"K": 19.1, "Ca": 11.7, "H": 1.8, "As": 8.3, "O": 17.5}}, "ground_state": {"method": "r²SCAN+rVV10", "program": "our DFT code", "energy_above_hull_meV_per_atom": 0, "magnetic_order": "none"}, "notes_on_the_results": {"notes": ["The basins leave out 4% of the cell, where the density is under 0.001 electrons per bohr³."]}, "run_times": {"this_property": ["Our DFT code, r²SCAN+rVV10 single point with Bader charges (31 atoms, 128 k-points): 18 s on 16 vCPUs (Intel Xeon)."]}}